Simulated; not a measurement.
{"series": "A free film of a compound in the phase polar orthorhombic (Pca2₁) with (101) faces, 8 layers of cations thick, at its crystal's own lattice, with 1 × (H2O taken up) on each face of the cell, with 1 × (H⁺ taken off on the polarisation's positive face and H⁺ added on its negative one) in the cell", "what_changes": "the compound", "about": "These values are gathered from the members' own records, and the series may have further members that aren't given here. A pair of members is compared in the methods that have both. The methods disagree on it if two put it in opposite orders, each by more than any stated margin, and it's otherwise too close to tell if one is within that margin. Signs are counted likewise. A percentage is null where the mean size is within the margin. Agreement between methods doesn't show that they're right.", "quantities": [{"quantity": "the mean surface energy of its two faces, against free H2O at 0 K, in J/m²", "methods_and_checks": ["Single points, in VASP unless another code is named, on r²SCAN+rVV10 structures that the learned potential PET-MAD searched, at 0 K with static nuclei. One-shot HSE06 is HSE06's energy and levels on r²SCAN+rVV10's orbitals, without self-consistency. It hasn't been checked against measurements. A search with twice the effort, from another seed, found a lower form, by over 0.02 J/m², in 3 of 34 films with an ending or moved ions that keep their phase. The largest gain was 0.09 J/m², or 8% of their mean surface energy. The records give the forms so found, but a film with no such start may have missed as much."], "members": [{"member": "HfO2", "note": "The bare film that its change counts from is only metastable, 0.27 J/m² over one that has left the phase, in r²SCAN+rVV10.", "r²SCAN+rVV10": 1.115, "r²SCAN": 0.929, "PBEsol": 0.862, "LDA": 0.944, "one-shot HSE06": 0.882, "HSE06": 0.877}, {"member": "ZrO2", "note": "The bare film that its change counts from is only metastable, 0.24 J/m² over one that has left the phase, in r²SCAN+rVV10.", "r²SCAN+rVV10": 1.017, "r²SCAN": 0.849, "PBEsol": 0.806, "LDA": 0.888, "one-shot HSE06": 0.83}, {"member": "Hf0.5Zr0.5O2", "note": "The bare film that its change counts from is only metastable, 0.21 J/m² over one that has left the phase, in r²SCAN+rVV10.", "r²SCAN+rVV10": 1.054, "r²SCAN": 0.878, "PBEsol": 0.826, "LDA": 0.909, "one-shot HSE06": 0.851, "HSE06": 0.846}], "agreement": {"margin": 0.02, "all methods": {"on_each_member's_sign": {"agree": 3, "disagree": 0}, "on_each_pair's_order": {"agree": 2, "disagree": 0, "too_close_to_tell": 1}}, "r²SCAN against r²SCAN+rVV10": {"on_each_member's_sign": {"agree": 3, "disagree": 0}, "on_each_pair's_order": {"agree": 3, "disagree": 0}, "mean_difference": -0.177, "mean_absolute_difference_as_percent_of_the_mean_size": 16.6, "mean_absolute_difference_in_changes_between_members_as_percent_of_their_mean_size": 18.4}, "PBEsol against r²SCAN+rVV10": {"on_each_member's_sign": {"agree": 3, "disagree": 0}, "on_each_pair's_order": {"agree": 2, "disagree": 0, "too_close_to_tell": 1}, "mean_difference": -0.231, "mean_absolute_difference_as_percent_of_the_mean_size": 21.7, "mean_absolute_difference_in_changes_between_members_as_percent_of_their_mean_size": 42.9}, "LDA against r²SCAN+rVV10": {"on_each_member's_sign": {"agree": 3, "disagree": 0}, "on_each_pair's_order": {"agree": 3, "disagree": 0}, "mean_difference": -0.148, "mean_absolute_difference_as_percent_of_the_mean_size": 14.0, "mean_absolute_difference_in_changes_between_members_as_percent_of_their_mean_size": 42.9}, "one-shot HSE06 against r²SCAN+rVV10": {"on_each_member's_sign": {"agree": 3, "disagree": 0}, "on_each_pair's_order": {"agree": 3, "disagree": 0}, "mean_difference": -0.208, "mean_absolute_difference_as_percent_of_the_mean_size": 19.6, "mean_absolute_difference_in_changes_between_members_as_percent_of_their_mean_size": 46.9}, "HSE06 against r²SCAN+rVV10": {"on_each_member's_sign": {"agree": 2, "disagree": 0}, "on_each_pair's_order": {"agree": 1, "disagree": 0}, "mean_difference": -0.223, "mean_absolute_difference_as_percent_of_the_mean_size": 20.6, "mean_absolute_difference_in_changes_between_members_as_percent_of_their_mean_size": 49.2}}}, {"quantity": "the film's energy over the compound's usual crystal, against free H2O at 0 K, in meV per cation", "methods_and_checks": ["Single points, in VASP unless another code is named, on r²SCAN+rVV10 structures that the learned potential PET-MAD searched, at 0 K with static nuclei. One-shot HSE06 is HSE06's energy and levels on r²SCAN+rVV10's orbitals, without self-consistency. It hasn't been checked against measurements. A search with twice the effort, from another seed, found a lower form, by over 0.02 J/m², in 3 of 34 films with an ending or moved ions that keep their phase. The largest gain was 0.09 J/m², or 8% of their mean surface energy. The records give the forms so found, but a film with no such start may have missed as much."], "members": [{"member": "HfO2", "note": "The bare film that its change counts from is only metastable, 0.27 J/m² over one that has left the phase, in r²SCAN+rVV10.", "r²SCAN+rVV10": 361.3, "r²SCAN": 325.4, "PBEsol": 304.9, "LDA": 316.8, "one-shot HSE06": 322.3, "HSE06": 321.6}, {"member": "ZrO2", "note": "The bare film that its change counts from is only metastable, 0.24 J/m² over one that has left the phase, in r²SCAN+rVV10.", "r²SCAN+rVV10": 329.1, "r²SCAN": 295.6, "PBEsol": 285.5, "LDA": 297.1, "one-shot HSE06": 302.6}, {"member": "Hf0.5Zr0.5O2", "note": "The bare film that its change counts from is only metastable, 0.21 J/m² over one that has left the phase, in r²SCAN+rVV10.", "r²SCAN+rVV10": 341.4, "r²SCAN": 306.7, "PBEsol": 292.5, "LDA": 304.2, "one-shot HSE06": 310.3, "HSE06": 309.5}], "agreement": {"margin": 3.0, "all methods": {"on_each_member's_sign": {"agree": 3, "disagree": 0}, "on_each_pair's_order": {"agree": 3, "disagree": 0}}, "r²SCAN against r²SCAN+rVV10": {"on_each_member's_sign": {"agree": 3, "disagree": 0}, "on_each_pair's_order": {"agree": 3, "disagree": 0}, "mean_difference": -34.7, "mean_absolute_difference_as_percent_of_the_mean_size": 10.1, "mean_absolute_difference_in_changes_between_members_as_percent_of_their_mean_size": 7.5}, "PBEsol against r²SCAN+rVV10": {"on_each_member's_sign": {"agree": 3, "disagree": 0}, "on_each_pair's_order": {"agree": 3, "disagree": 0}, "mean_difference": -49.6, "mean_absolute_difference_as_percent_of_the_mean_size": 14.4, "mean_absolute_difference_in_changes_between_members_as_percent_of_their_mean_size": 39.8}, "LDA against r²SCAN+rVV10": {"on_each_member's_sign": {"agree": 3, "disagree": 0}, "on_each_pair's_order": {"agree": 3, "disagree": 0}, "mean_difference": -37.9, "mean_absolute_difference_as_percent_of_the_mean_size": 11.0, "mean_absolute_difference_in_changes_between_members_as_percent_of_their_mean_size": 38.8}, "one-shot HSE06 against r²SCAN+rVV10": {"on_each_member's_sign": {"agree": 3, "disagree": 0}, "on_each_pair's_order": {"agree": 3, "disagree": 0}, "mean_difference": -32.2, "mean_absolute_difference_as_percent_of_the_mean_size": 9.4, "mean_absolute_difference_in_changes_between_members_as_percent_of_their_mean_size": 38.8}, "HSE06 against r²SCAN+rVV10": {"on_each_member's_sign": {"agree": 2, "disagree": 0}, "on_each_pair's_order": {"agree": 1, "disagree": 0}, "mean_difference": -35.8, "mean_absolute_difference_as_percent_of_the_mean_size": 10.2, "mean_absolute_difference_in_changes_between_members_as_percent_of_their_mean_size": 39.2}}}, {"quantity": "the film's gap, in eV", "methods_and_checks": ["Single points, in VASP unless another code is named, on r²SCAN+rVV10 structures that the learned potential PET-MAD searched, at 0 K with static nuclei. One-shot HSE06 is HSE06's energy and levels on r²SCAN+rVV10's orbitals, without self-consistency. The crystals' ionisation energies in HSE06, one-shot or self-consistent, against 9 from photoemission on oxides and GaN: 7% off on average (our mark is 10%), and 3 are too large in size; the changes between them are 71% off (mark 50%), and 24 of 27 go the right way. This missed our marks. A search with twice the effort, from another seed, found a lower form, by over 0.02 J/m², in 3 of 34 films with an ending or moved ions that keep their phase. The largest gain was 0.09 J/m², or 8% of their mean surface energy. The records give the forms so found, but a film with no such start may have missed as much. With hydrogen on the faces, the levels depend on which of several nearly tied arrangements is lowest. In 33 of our first 94 watered films with several forms, those within 0.1 eV of each other differed by over 0.5 eV in the vacuum's step, and by up to 1.9 eV, or 30% of an ionisation energy. One-shot gaps are wider than self-consistent ones by 10% in TiO2, 32% in CeO2, and within 5% of them in our other compounds that had both."], "members": [{"member": "HfO2", "note": "The bare film that its change counts from is only metastable, 0.27 J/m² over one that has left the phase, in r²SCAN+rVV10.", "r²SCAN+rVV10": 4.65, "one-shot HSE06": 5.8, "HSE06": 5.65}, {"member": "ZrO2", "note": "The bare film that its change counts from is only metastable, 0.24 J/m² over one that has left the phase, in r²SCAN+rVV10.", "r²SCAN+rVV10": 4.2, "one-shot HSE06": 5.38}, {"member": "Hf0.5Zr0.5O2", "note": "The bare film that its change counts from is only metastable, 0.21 J/m² over one that has left the phase, in r²SCAN+rVV10.", "r²SCAN+rVV10": 4.38, "one-shot HSE06": 5.58, "HSE06": 5.48}], "agreement": {"margin": 0.05, "all methods": {"on_each_member's_sign": {"agree": 3, "disagree": 0}, "on_each_pair's_order": {"agree": 3, "disagree": 0}}, "one-shot HSE06 against r²SCAN+rVV10": {"on_each_member's_sign": {"agree": 3, "disagree": 0}, "on_each_pair's_order": {"agree": 3, "disagree": 0}, "mean_difference": 1.18, "mean_absolute_difference_as_percent_of_the_mean_size": 26.7, "mean_absolute_difference_in_changes_between_members_as_percent_of_their_mean_size": 11.1}, "HSE06 against r²SCAN+rVV10": {"on_each_member's_sign": {"agree": 2, "disagree": 0}, "on_each_pair's_order": {"agree": 1, "disagree": 0}, "mean_difference": 1.05, "mean_absolute_difference_as_percent_of_the_mean_size": 23.3, "mean_absolute_difference_in_changes_between_members_as_percent_of_their_mean_size": 37.0}}}, {"quantity": "the crystal's ionisation energy through the film's faces, as their mean, in eV", "methods_and_checks": ["Single points, in VASP unless another code is named, on r²SCAN+rVV10 structures that the learned potential PET-MAD searched, at 0 K with static nuclei. One-shot HSE06 is HSE06's energy and levels on r²SCAN+rVV10's orbitals, without self-consistency. The crystals' ionisation energies in HSE06, one-shot or self-consistent, against 9 from photoemission on oxides and GaN: 7% off on average (our mark is 10%), and 3 are too large in size; the changes between them are 71% off (mark 50%), and 24 of 27 go the right way. This missed our marks. A search with twice the effort, from another seed, found a lower form, by over 0.02 J/m², in 3 of 34 films with an ending or moved ions that keep their phase. The largest gain was 0.09 J/m², or 8% of their mean surface energy. The records give the forms so found, but a film with no such start may have missed as much. With hydrogen on the faces, the levels depend on which of several nearly tied arrangements is lowest. In 33 of our first 94 watered films with several forms, those within 0.1 eV of each other differed by over 0.5 eV in the vacuum's step, and by up to 1.9 eV, or 30% of an ionisation energy. One-shot gaps are wider than self-consistent ones by 10% in TiO2, 32% in CeO2, and within 5% of them in our other compounds that had both."], "members": [{"member": "HfO2", "note": "The bare film that its change counts from is only metastable, 0.27 J/m² over one that has left the phase, in r²SCAN+rVV10.", "r²SCAN+rVV10": 6.5, "one-shot HSE06": 7.25, "HSE06": 7.21}, {"member": "ZrO2", "note": "The bare film that its change counts from is only metastable, 0.24 J/m² over one that has left the phase, in r²SCAN+rVV10.", "r²SCAN+rVV10": 6.45, "one-shot HSE06": 7.19}, {"member": "Hf0.5Zr0.5O2", "note": "The bare film that its change counts from is only metastable, 0.21 J/m² over one that has left the phase, in r²SCAN+rVV10.", "r²SCAN+rVV10": 6.43, "one-shot HSE06": 7.18, "HSE06": 7.13}], "agreement": {"margin": 0.05, "all methods": {"on_each_member's_sign": {"agree": 3, "disagree": 0}, "on_each_pair's_order": {"agree": 1, "disagree": 0, "too_close_to_tell": 2}}, "one-shot HSE06 against r²SCAN+rVV10": {"on_each_member's_sign": {"agree": 3, "disagree": 0}, "on_each_pair's_order": {"agree": 1, "disagree": 0, "too_close_to_tell": 2}, "mean_difference": 0.747, "mean_absolute_difference_as_percent_of_the_mean_size": 11.6, "mean_absolute_difference_in_changes_between_members_as_percent_of_their_mean_size": null}, "HSE06 against r²SCAN+rVV10": {"on_each_member's_sign": {"agree": 2, "disagree": 0}, "on_each_pair's_order": {"agree": 1, "disagree": 0}, "mean_difference": 0.705, "mean_absolute_difference_as_percent_of_the_mean_size": 10.9, "mean_absolute_difference_in_changes_between_members_as_percent_of_their_mean_size": 14.3}}}, {"quantity": "the energy of the change from the bare film, against free H2O at 0 K, in eV for the whole cell", "methods_and_checks": ["Single points, in VASP unless another code is named, on r²SCAN+rVV10 structures that the learned potential PET-MAD searched, at 0 K with static nuclei. One-shot HSE06 is HSE06's energy and levels on r²SCAN+rVV10's orbitals, without self-consistency. It hasn't been checked against measurements. A search with twice the effort, from another seed, found a lower form, by over 0.02 J/m², in 3 of 34 films with an ending or moved ions that keep their phase. The largest gain was 0.09 J/m², or 8% of their mean surface energy. The records give the forms so found, but a film with no such start may have missed as much."], "members": [{"member": "HfO2", "note": "The bare film that its change counts from is only metastable, 0.27 J/m² over one that has left the phase, in r²SCAN+rVV10.", "r²SCAN+rVV10": -5.702, "r²SCAN": -5.314, "PBEsol": -5.031, "LDA": -5.732, "one-shot HSE06": -4.767, "HSE06": -4.751}, {"member": "ZrO2", "note": "The bare film that its change counts from is only metastable, 0.24 J/m² over one that has left the phase, in r²SCAN+rVV10.", "r²SCAN+rVV10": -5.211, "r²SCAN": -4.87, "PBEsol": -4.526, "LDA": -5.251, "one-shot HSE06": -4.396}, {"member": "Hf0.5Zr0.5O2", "note": "The bare film that its change counts from is only metastable, 0.21 J/m² over one that has left the phase, in r²SCAN+rVV10.", "r²SCAN+rVV10": -5.296, "r²SCAN": -4.93, "PBEsol": -4.619, "LDA": -5.271, "one-shot HSE06": -4.376, "HSE06": -4.361}], "agreement": {"margin": 0.03, "all methods": {"on_each_member's_sign": {"agree": 3, "disagree": 0}, "on_each_pair's_order": {"agree": 2, "disagree": 0, "too_close_to_tell": 1}}, "r²SCAN against r²SCAN+rVV10": {"on_each_member's_sign": {"agree": 3, "disagree": 0}, "on_each_pair's_order": {"agree": 3, "disagree": 0}, "mean_difference": 0.365, "mean_absolute_difference_as_percent_of_the_mean_size": 6.8, "mean_absolute_difference_in_changes_between_members_as_percent_of_their_mean_size": 9.6}, "PBEsol against r²SCAN+rVV10": {"on_each_member's_sign": {"agree": 3, "disagree": 0}, "on_each_pair's_order": {"agree": 3, "disagree": 0}, "mean_difference": 0.678, "mean_absolute_difference_as_percent_of_the_mean_size": 12.5, "mean_absolute_difference_in_changes_between_members_as_percent_of_their_mean_size": 2.9}, "LDA against r²SCAN+rVV10": {"on_each_member's_sign": {"agree": 3, "disagree": 0}, "on_each_pair's_order": {"agree": 2, "disagree": 0, "too_close_to_tell": 1}, "mean_difference": -0.015, "mean_absolute_difference_as_percent_of_the_mean_size": 0.6, "mean_absolute_difference_in_changes_between_members_as_percent_of_their_mean_size": 13.2}, "one-shot HSE06 against r²SCAN+rVV10": {"on_each_member's_sign": {"agree": 3, "disagree": 0}, "on_each_pair's_order": {"agree": 2, "disagree": 0, "too_close_to_tell": 1}, "mean_difference": 0.89, "mean_absolute_difference_as_percent_of_the_mean_size": 16.5, "mean_absolute_difference_in_changes_between_members_as_percent_of_their_mean_size": 24.4}, "HSE06 against r²SCAN+rVV10": {"on_each_member's_sign": {"agree": 2, "disagree": 0}, "on_each_pair's_order": {"agree": 1, "disagree": 0}, "mean_difference": 0.943, "mean_absolute_difference_as_percent_of_the_mean_size": 17.1, "mean_absolute_difference_in_changes_between_members_as_percent_of_their_mean_size": 3.9}}}, {"quantity": "the mean surface stress, in N/m", "methods_and_checks": ["Single points, in VASP unless another code is named, on r²SCAN+rVV10 structures that the learned potential PET-MAD searched, at 0 K with static nuclei. One-shot HSE06 is HSE06's energy and levels on r²SCAN+rVV10's orbitals, without self-consistency. It hasn't been checked against measurements. A search with twice the effort, from another seed, found a lower form, by over 0.02 J/m², in 3 of 34 films with an ending or moved ions that keep their phase. The largest gain was 0.09 J/m², or 8% of their mean surface energy. The records give the forms so found, but a film with no such start may have missed as much."], "members": [{"member": "HfO2", "note": "The bare film that its change counts from is only metastable, 0.27 J/m² over one that has left the phase, in r²SCAN+rVV10.", "r²SCAN+rVV10": 2.8}, {"member": "ZrO2", "note": "The bare film that its change counts from is only metastable, 0.24 J/m² over one that has left the phase, in r²SCAN+rVV10.", "r²SCAN+rVV10": 2.63}, {"member": "Hf0.5Zr0.5O2", "note": "The bare film that its change counts from is only metastable, 0.21 J/m² over one that has left the phase, in r²SCAN+rVV10.", "r²SCAN+rVV10": 2.83}]}, {"quantity": "the vacuum's level beside the polarisation's negative face, over that beside its positive one, in eV", "methods_and_checks": ["Single points, in VASP unless another code is named, on r²SCAN+rVV10 structures that the learned potential PET-MAD searched, at 0 K with static nuclei. One-shot HSE06 is HSE06's energy and levels on r²SCAN+rVV10's orbitals, without self-consistency. It hasn't been checked against measurements. A search with twice the effort, from another seed, found a lower form, by over 0.02 J/m², in 3 of 34 films with an ending or moved ions that keep their phase. The largest gain was 0.09 J/m², or 8% of their mean surface energy. The records give the forms so found, but a film with no such start may have missed as much. With hydrogen on the faces, the levels depend on which of several nearly tied arrangements is lowest. In 33 of our first 94 watered films with several forms, those within 0.1 eV of each other differed by over 0.5 eV in the vacuum's step, and by up to 1.9 eV, or 30% of an ionisation energy."], "members": [{"member": "HfO2", "note": "The bare film that its change counts from is only metastable, 0.27 J/m² over one that has left the phase, in r²SCAN+rVV10.", "r²SCAN+rVV10": 0.26, "r²SCAN": 0.27, "PBEsol": 0.22, "LDA": 0.21}, {"member": "ZrO2", "note": "The bare film that its change counts from is only metastable, 0.24 J/m² over one that has left the phase, in r²SCAN+rVV10.", "r²SCAN+rVV10": 0.43, "r²SCAN": 0.44, "PBEsol": 0.39, "LDA": 0.37}, {"member": "Hf0.5Zr0.5O2", "note": "The bare film that its change counts from is only metastable, 0.21 J/m² over one that has left the phase, in r²SCAN+rVV10.", "r²SCAN+rVV10": 0.29, "r²SCAN": 0.3, "PBEsol": 0.26, "LDA": 0.24}], "agreement": {"margin": 0.05, "all methods": {"on_each_member's_sign": {"agree": 3, "disagree": 0}, "on_each_pair's_order": {"agree": 2, "disagree": 0, "too_close_to_tell": 1}}, "r²SCAN against r²SCAN+rVV10": {"on_each_member's_sign": {"agree": 3, "disagree": 0}, "on_each_pair's_order": {"agree": 2, "disagree": 0, "too_close_to_tell": 1}, "mean_difference": 0.01, "mean_absolute_difference_as_percent_of_the_mean_size": 3.1, "mean_absolute_difference_in_changes_between_members_as_percent_of_their_mean_size": 0.0}, "PBEsol against r²SCAN+rVV10": {"on_each_member's_sign": {"agree": 3, "disagree": 0}, "on_each_pair's_order": {"agree": 2, "disagree": 0, "too_close_to_tell": 1}, "mean_difference": -0.0367, "mean_absolute_difference_as_percent_of_the_mean_size": 11.2, "mean_absolute_difference_in_changes_between_members_as_percent_of_their_mean_size": 5.9}, "LDA against r²SCAN+rVV10": {"on_each_member's_sign": {"agree": 3, "disagree": 0}, "on_each_pair's_order": {"agree": 2, "disagree": 0, "too_close_to_tell": 1}, "mean_difference": -0.0533, "mean_absolute_difference_as_percent_of_the_mean_size": 16.3, "mean_absolute_difference_in_changes_between_members_as_percent_of_their_mean_size": 5.9}}}, {"quantity": "the polar shift in the film's middle, as a percentage of the crystal's", "methods_and_checks": ["Single points, in VASP unless another code is named, on r²SCAN+rVV10 structures that the learned potential PET-MAD searched, at 0 K with static nuclei. One-shot HSE06 is HSE06's energy and levels on r²SCAN+rVV10's orbitals, without self-consistency. It hasn't been checked against measurements. A search with twice the effort, from another seed, found a lower form, by over 0.02 J/m², in 3 of 34 films with an ending or moved ions that keep their phase. The largest gain was 0.09 J/m², or 8% of their mean surface energy. The records give the forms so found, but a film with no such start may have missed as much. With hydrogen on the faces, the levels depend on which of several nearly tied arrangements is lowest. In 33 of our first 94 watered films with several forms, those within 0.1 eV of each other differed by over 0.5 eV in the vacuum's step, and by up to 1.9 eV, or 30% of an ionisation energy."], "members": [{"member": "HfO2", "note": "The bare film that its change counts from is only metastable, 0.27 J/m² over one that has left the phase, in r²SCAN+rVV10.", "r²SCAN+rVV10": 111.0}, {"member": "ZrO2", "note": "The bare film that its change counts from is only metastable, 0.24 J/m² over one that has left the phase, in r²SCAN+rVV10.", "r²SCAN+rVV10": 113.0}, {"member": "Hf0.5Zr0.5O2", "note": "The bare film that its change counts from is only metastable, 0.21 J/m² over one that has left the phase, in r²SCAN+rVV10.", "r²SCAN+rVV10": 114.0}]}]}